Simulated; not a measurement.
{"property": "how strain changes a hop's barrier", "host": "anatase TiO2", "formula": "TiO2", "defect": "an interstitial Co", "symbol": "Co_i", "method": "Plane-wave PAW DFT, in a supercell of 162 sites with one k-point away from Γ, Gaussian smearing of 0.01 eV and no symmetry, at 0 K and without vibrations, dispersion or spin–orbit coupling. The starts are the lowest form and the highest saddle of the lowest path for long-range travel that a search with elastic bands had found in r²SCAN, without strain and with an older build. r²SCAN relaxed the atoms to 0.005 eV/Å without strain, and to 0.01 at each strain of the series. The saddle, to twice those forces, came from a minimum-mode search that tested its curvature and order once but not its ends, and was mostly followed by relaxations across that mode and our own Newton steps along it. HSE06 and PBEsol each moved the atoms again, without strain. Each method has its own lattice and elastic constants, and its cutoff's middle is 570 eV in r²SCAN, 510 eV in HSE06 and 510 eV in PBEsol. Each relaxed cell was searched for lower electronic states, with an open shell's net spin held. A strained one starts from the unstrained structure and magnetic order, so another form may come lower under strain. Dipoles come from the stress less the perfect supercell's, averaged over the defect's own symmetry. Charged formation energies have Kumagai and Oba's correction, with r²SCAN's static permittivity and its slope in the strain. Their dipoles take the band edge's own slope, in place of the program's estimated offset. A barrier is a plain difference of energies.", "known_error": "This kind missed its check against measurements. The main methods missed five measured migration volumes, all small, by 93% of their mean size on average. Only one was in a host with a gap, germanium, where r²SCAN has the right sign but over twice the size. No saddle's anisotropy was checked. A migration volume can depend on the supercell's size, mostly in oxides and Ge. In r²SCAN a larger supercell changed 13 of 77 migration volumes by over 10% and 0.5 Å³, with a median of 19% among those. Ten of them were among the 32 in oxides, and two among the five in Ge.", "definitions": "Strain and stress are positive in tension. The conventional cell's a lies along x and its b in the plane of x and y, and tensors are listed as xx, yy, zz, yz, xz and xy. The elastic dipole is minus the formation energy's slope in the strain, with the atoms' chemical potentials fixed. The relaxation volume is that energy's slope in the pressure, where 1 Å³ is 6.24 meV/GPa. It's the crystal's change of volume at a fixed number of sites. An atom's listed neighbours are only its nearest, and may leave out bonds that are over about a tenth longer. A charged defect's values depend on where its electrons go, and have the Fermi level tied to the valence band's top unless they name the conduction band. Where a strain splits either edge, dipoles and slopes take its mean. The barrier is the saddle's energy over the lowest form's, which needn't lie beside it, and leaves out the defect's formation. The migration dipole is the saddle's less the mean over the lowest form's orientations, and a positive migration volume means that pressure raises the barrier. Under biaxial strain the crystal is a film on the named plane with a free face, and under uniaxial stress a bar along the named direction with free sides, both by linear elasticity. Slopes are for the printed orientation under each equivalent plane or direction. The series takes at each sign the one that lowers the energy most, as if the defect could turn, and does so for the form and the saddle separately, so it gives the easiest copy of this hop, which needn't be enough for long-range travel. The barrier's slopes hold only while a strain splits the lowest form's orientations by less than kT.", "notes": ["This host's static permittivity grows quickly under tension, and its inverse is extrapolated linearly, so charged states' values there are less sure.", "Another form lay within 0.15 eV of the lowest, and could fall below it under strain.", "This charge needn't be the stable one at a given Fermi level.", "All the methods share a supercell and k-point that needn't have the host's symmetry. Where an unpaired electron has nearly equal orbitals to choose from, that can pick one or turn the dipole."], "host_crystal": {"space_group": "I4_1/amd", "a_b_c_Å": {"r²SCAN": [3.777, 3.777, 9.581], "HSE06": [3.759, 3.759, 9.586], "PBEsol": [3.77, 3.77, 9.553]}, "volume_per_atom_Å3": {"r²SCAN": 11.39, "HSE06": 11.29, "PBEsol": 11.31}, "bulk_modulus_GPa": {"r²SCAN": 189, "HSE06": 201, "PBEsol": 181}, "elastic_constants_in_r²SCAN_GPa": {"C11": 363, "C12": 159, "C13": 152, "C33": 209, "C44": 51, "C66": 65}, "band_gap_eV": {"r²SCAN": 2.52, "HSE06": 3.71, "PBEsol": 2.1}, "gap_under_pressure_meV_per_GPa": {"r²SCAN": -3.4, "HSE06": -1.3, "PBEsol": -7.5}}, "lowest_form": {"charge": 3, "net_spin_μB": 2, "structure_in_r²SCAN": {"point_group_within_0.04_Å": "mm2", "in_words": "One Co lies between the sites, with 5 O at 1.85 to 1.95 Å. The host's other largest moves are O by 0.42 Å. The largest moments, in μB, are 1.67 on Co, 0.13 on O, 0.10 on O and 0.10 on O.", "nearest_atoms_Å": ["Co 0.00 0.00 0.00", "O 0.00 -1.71 -0.73", "O 0.00 1.71 -0.73", "O 1.86 0.00 -0.10", "O -1.86 0.00 -0.10", "O 0.00 0.00 1.95"]}, "Bader_charges_and_volumes_in_r²SCAN": "Co +1.48 e and 7.9 Å³; the perfect host's O -1.19 e and 13.6 Å³; the perfect host's Ti +2.37 e and 6.9 Å³", "elastic_dipole_eV": {"r²SCAN": [14.9, 15.3, 10.6, 0.0, 0.0, 0.0], "HSE06": [15.4, 16.2, 11.2, 0.0, 0.0, 0.0], "PBEsol": [13.4, 14.5, 10.5, 0.0, 0.0, 0.0]}, "relaxation_volume_Å3": {"r²SCAN": 10.3, "HSE06": 10.4, "PBEsol": 10.2}, "relaxation_volume_with_the_Fermi_level_at_the_conduction_band_Å3": {"r²SCAN": 8.6, "HSE06": 9.7, "PBEsol": 6.6}}, "saddle": {"charge": 3, "net_spin_μB": 2, "structure_in_r²SCAN": {"point_group_within_0.04_Å": "m", "in_words": "One Co lies between the sites, with 4 O at 1.79 to 1.87 Å. The largest moments, in μB, are 1.70 on Co.", "nearest_atoms_Å": ["Co 0.00 0.00 0.00", "O 0.00 1.32 -1.20", "O 0.01 -0.58 1.72", "O 1.74 -0.48 -0.47", "O -1.74 -0.48 -0.48"]}, "Bader_charges_and_volumes_in_r²SCAN": "Co +1.46 e and 8.3 Å³", "elastic_dipole_eV": {"r²SCAN": [19.9, 13.6, 12.3, 0.1, 0.0, 0.0], "HSE06": [20.8, 14.0, 12.6, 0.0, 0.0, 0.0], "PBEsol": [17.9, 13.8, 12.2, 0.1, 0.0, 0.0]}, "relaxation_volume_Å3": {"r²SCAN": 11.7, "HSE06": 11.5, "PBEsol": 11.7}, "relaxation_volume_with_the_Fermi_level_at_the_conduction_band_Å3": {"r²SCAN": 10.0, "HSE06": 10.9, "PBEsol": 8.1}}, "hop": {"largest_moves_between_its_ends": "Co by (0.0, 0.9, 0.8) Å", "barrier_eV": {"r²SCAN": 0.9, "HSE06": 1.02, "PBEsol": 0.93}, "migration_dipole_eV": {"r²SCAN": [4.8, -1.5, 1.7, 0.1, 0.0, 0.0], "HSE06": [5.0, -1.8, 1.4, 0.0, 0.0, 0.0], "PBEsol": [3.9, -0.2, 1.7, 0.1, 0.0, 0.0]}, "migration_volume_Å3": {"r²SCAN": 1.4, "HSE06": 1.2, "PBEsol": 1.5}, "slopes_of_the_barrier": {"meV_per_%_of_biaxial_strain": {"(0 0 1)": {"r²SCAN": -9, "HSE06": -13, "PBEsol": -11}}, "meV_per_%_of_strain_under_uniaxial_stress": {"[1 0 0]": {"r²SCAN": -41, "HSE06": -46, "PBEsol": -29}, "[0 1 0]": {"r²SCAN": 34, "HSE06": 36, "PBEsol": 19}}}, "classical_rates_with_an_assumed_prefactor_of_1e13_per_s": {"at_400_°C": {"log10_of_hops_per_s": {"r²SCAN": 6.3, "HSE06": 5.4, "PBEsol": 6.1}, "factor_at_1_GPa_of_pressure": {"r²SCAN": 0.86, "HSE06": 0.88, "PBEsol": 0.85}, "range_of_the_methods_in_decades": 0.9}}}, "agreement_of_the_methods": "Each of the defect's volumes and slopes has 3 methods. Of the 8 that aren't close to zero, they agree on every sign, and their range is a median 28% of the largest size.", "series_in_r²SCAN": {"hydrostatic_pressure": {"volume_change_%": [-1.5, 0.0, 1.5], "pressure_GPa": [2.9, 0.0, -2.78], "lowest_form": {"mean_distance_from_Co_to_its_5_nearest_O_Å": [1.877, 1.879, 1.881]}, "saddle": {"mean_distance_from_Co_to_its_4_nearest_O_Å": [1.83, 1.833, 1.836]}, "barrier_eV": [0.923, 0.896, 0.873]}, "biaxial_strain_on_(0 0 1)": {"strain_%": [-2.0, -1.0, 0.0, 1.0, 2.0], "stress_GPa": [-5.89, -2.97, 0.0, 3.04, 6.17], "volume_change_per_unit_strain": 0.54, "lowest_form": {"mean_distance_from_Co_to_its_5_nearest_O_Å": [1.868, 1.874, 1.879, 1.885, 1.89]}, "saddle": {"mean_distance_from_Co_to_its_4_nearest_O_Å": [1.827, 1.829, 1.833, 1.837, 1.841]}, "barrier_eV": [0.921, 0.907, 0.896, 0.89, 0.889]}, "uniaxial_stress_along_[1 0 0]_unless_another_is_named": {"strain_%": [-1.0, 0.0, 1.0], "stress_GPa": [-2.46, 0.0, 2.42], "volume_change_per_unit_strain": 0.22, "lowest_form": {"direction": ["[1 0 0]", null, "[0 1 0]"], "mean_distance_from_Co_to_its_5_nearest_O_Å": [1.876, 1.879, 1.88]}, "saddle": {"direction": ["[0 1 0]", null, "[1 0 0]"], "mean_distance_from_Co_to_its_4_nearest_O_Å": [1.832, 1.833, 1.834]}, "barrier_eV": [0.868, 0.896, 0.856]}}, "run_times": ["r²SCAN relaxation and search for lower states of the perfect supercell, in the DFT code (162 atoms): 199 s on 8 vCPUs (AMD EPYC).", "r²SCAN relaxation and search for lower states, in the DFT code (163 atoms): 405 s on 8 vCPUs (AMD EPYC).", "r²SCAN relaxations and searches for lower states under strain of the perfect supercell, in the DFT code, 4 runs (162 atoms): 384 to 749 s each on 8 vCPUs (AMD EPYC).", "r²SCAN relaxations and searches for lower states under strain, in the DFT code (163 atoms): 4,652 s on 8 vCPUs (Intel Xeon).", "r²SCAN saddle search and search for lower states, in the DFT code (163 atoms): 2,475 s on 8 vCPUs (AMD EPYC).", "r²SCAN saddle searches and searches for lower states under strain, in the DFT code (163 atoms): 6,229 s on 8 vCPUs (Intel Xeon).", "HSE06 relaxation and search for lower states of the perfect supercell, in the DFT code (162 atoms): 39 s on one H200.", "HSE06 relaxation and search for lower states, in the DFT code (163 atoms): 2,207 s on 16 vCPUs (AMD EPYC 9755).", "HSE06 saddle search and search for lower states, in the DFT code (163 atoms): 3,540 s on 16 vCPUs (Intel Xeon).", "PBEsol relaxation and search for lower states of the perfect supercell, in the DFT code (162 atoms): 100 s on 8 vCPUs (AMD EPYC).", "PBEsol relaxation and search for lower states, in the DFT code (163 atoms): 210 s on 8 vCPUs (AMD EPYC).", "PBEsol saddle search and search for lower states, in the DFT code (163 atoms): 310 s on 8 vCPUs (AMD EPYC)."]}